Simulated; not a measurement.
{"formula": "LiGaSe2", "space_group": "Pna2_1", "property": "electric field gradients and quadrupole couplings", "method": {"name": "r²SCAN", "program": "dft", "known_error": "In our tests on 74 crystals, 83 quadrupole couplings of various elements lay typically 10% from the measured ones, and within 25% four times in five, though small ones can be far off."}, "notes": ["The gradients are for atoms at rest. Vzz is the tensor's principal value of largest size. A coupling is the size of eQVzz/h, for the isotope's tabulated quadrupole moment Q (Stone, IAEA, INDC(NDS)-0833, 2021). A site's number counts its element's sites in the structure's order.", "The remaining notes are on the crystal's structure and ground state.", "The gap in r²SCAN is typically 20 to 30% too narrow, by our tests."], "caution": "Some of these results are doubtful; see the notes after them.", "values": {"sites": {"Li": {"Vzz_1e21_V_per_m2": 0.03, "asymmetry": 0.46, "isotope": "7Li", "quadrupole_coupling_size_MHz": 0.029, "highest_NQR_line_MHz": 0.015}, "Ga": {"Vzz_1e21_V_per_m2": -0.58, "asymmetry": 0.17, "Vzz_axis": "at 52° to its shortest bond (to Se)", "isotope": "69Ga", "quadrupole_coupling_size_MHz": 2.41, "highest_NQR_line_MHz": 1.21}, "Se1": {"Vzz_1e21_V_per_m2": -24.9, "asymmetry": 0.82}, "Se2": {"Vzz_1e21_V_per_m2": -24.2, "asymmetry": 0.78}}}, "structure": {"cell": {"a": 6.878, "b": 8.278, "c": 6.591}, "sites": [["Li", "4a", 0.0875, 0.1218, 0], ["Ga", "4a", 0.0729, 0.626, 0.0032], ["Se", "4a", 0.0662, 0.6184, 0.3704], ["Se", "4a", 0.0937, 0.1346, 0.3871]], "relaxed_in": "r²SCAN", "starting_structure": "a measured one from the Crystallography Open Database"}, "ground_state": {"method": "r²SCAN", "program": "dft", "energy_above_hull_meV_per_atom": 0, "magnetic_order": "none"}, "notes_on_the_results": {"notes": ["By Löwdin's projections, Ga's p orbital along the axis of Vzz holds 0.58 electrons, and the two across it 0.57 each on average. These counts move charge from anions to cations, so they compare only between sites with like neighbours, and to about 0.03 electron. In our tests an imbalance of under 0.2 electron followed the gradient poorly.", "Where the asymmetry is near 1, Vzz's sign and axis say little."]}, "run_times": {"this_property": ["r²SCAN single point with electric field gradients (16 atoms, 96 k-points): 39 s on 4 vCPUs (AMD EPYC).", "r²SCAN single point (16 atoms, 96 k-points): 43 s on 4 vCPUs (AMD EPYC).", "Together these used 5.5 vCPU-minutes."]}}